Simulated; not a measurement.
{"formula": "HoScO3", "space_group": "Pnma", "property": "shifts of the vibrations at Γ with pressure", "method": {"name": "harmonic modes at Γ, from force constants by perturbation theory in r²SCAN, in cells with 2% less and more volume, with the shape and atoms relaxed", "program": "Our DFT code, with our own scripts for the modes and their slopes", "known_error": "In our tests on 14 insulators without moments, half of 62 measured slopes, all under 10 cm⁻¹ per GPa, were met within 0.4, and nine in ten within 1.1."}, "notes": ["A Grüneisen parameter is −d ln ν/d ln V, and a slope is that times the frequency over the bulk modulus, both at zero pressure and 0 K.", "In our tests, two codes' Grüneisen parameters differed by up to 0.15 for lines above 170 cm⁻¹, and mostly by up to 0.4 for those from 90 to 150, and none under 90 was compared. For a line near 90 cm⁻¹ that pressure softens fast, they were −5.9 and −4.4.", "Polar modes are taken at their transverse frequencies.", "Our tests of these vibrations against measurement had no crystal with a partly filled 4f shell in the core.", "The remaining notes are on the crystal's structure and ground state.", "Ho is calculated as trivalent, with its 4f electrons held in the core, so their moment and levels are left out. Its PAW file is pslibrary's, regenerated with an added f projector that was set by agreement with VASP.", "The gap in r²SCAN is usually too narrow, but the 4f levels that are left out, above all Pr's and Tb's, can really lie inside a wide gap, and make the real one narrower still."], "caution": "The crystal's structure or ground state is in some doubt; see the notes after the results.", "structure": {"cell": {"a": 5.691, "b": 7.894, "c": 5.388}, "sites": [["Ho", "4c", 0.064, 0.25, 0.4789], ["Sc", "4a", 0, 0, 0], ["O", "4c", 0.4416, 0.25, 0.6327], ["O", "8d", 0.1933, 0.5694, 0.6903]], "relaxed_in": "r²SCAN", "starting_structure": "a measured one from the Crystallography Open Database"}, "values": {"highest_mode_slope_cm-1_per_GPa": 4.8, "highest_mode_gruneisen_parameter": 1.27, "least_gruneisen_parameter_of_modes_from_50_cm-1": -0.6, "modes": [{"frequency_cm-1": 78, "symmetry": "Au", "allowed_in": "neither Raman nor infrared", "gruneisen_parameter": -0.6, "slope_cm-1_per_GPa": -0.2, "kinetic_energy_and_motion": "Ho 68%, O 25%"}, {"frequency_cm-1": 96, "symmetry": "B3u", "allowed_in": "infrared", "gruneisen_parameter": 1.3, "slope_cm-1_per_GPa": 0.7, "kinetic_energy_and_motion": "Ho 82%"}, {"frequency_cm-1": 98, "symmetry": "B3g", "allowed_in": "Raman", "gruneisen_parameter": 2.8, "slope_cm-1_per_GPa": 1.5, "kinetic_energy_and_motion": "Ho 88%"}, {"frequency_cm-1": 109, "symmetry": "B2u", "allowed_in": "infrared", "gruneisen_parameter": 2.8, "slope_cm-1_per_GPa": 1.7, "kinetic_energy_and_motion": "O 73%, Ho 17%; stretches Ho–O"}, {"frequency_cm-1": 110, "symmetry": "B1g", "allowed_in": "Raman", "gruneisen_parameter": 1.6, "slope_cm-1_per_GPa": 1.0, "kinetic_energy_and_motion": "Ho 76%, O 24%"}, {"frequency_cm-1": 110, "symmetry": "Ag", "allowed_in": "Raman", "gruneisen_parameter": 1.8, "slope_cm-1_per_GPa": 1.1, "kinetic_energy_and_motion": "Ho 97%"}, {"frequency_cm-1": 111, "symmetry": "B1u", "allowed_in": "infrared", "gruneisen_parameter": 1.6, "slope_cm-1_per_GPa": 1.0, "kinetic_energy_and_motion": "Ho 85%"}, {"frequency_cm-1": 114, "symmetry": "B2g", "allowed_in": "Raman", "gruneisen_parameter": 1.2, "slope_cm-1_per_GPa": 0.8, "kinetic_energy_and_motion": "Ho 97%"}, {"frequency_cm-1": 126, "symmetry": "Ag", "allowed_in": "Raman", "gruneisen_parameter": 1.9, "slope_cm-1_per_GPa": 1.4, "kinetic_energy_and_motion": "Ho 82%, O 18%"}, {"frequency_cm-1": 153, "symmetry": "Au", "allowed_in": "neither Raman nor infrared", "gruneisen_parameter": 1.2, "slope_cm-1_per_GPa": 1.1, "kinetic_energy_and_motion": "O 50%, Ho 30%, Sc 20%; stretches Ho–O"}, {"frequency_cm-1": 159, "symmetry": "B2g", "allowed_in": "Raman", "gruneisen_parameter": 1.6, "slope_cm-1_per_GPa": 1.4, "kinetic_energy_and_motion": "Ho 98%"}, {"frequency_cm-1": 172, "symmetry": "B1u", "allowed_in": "infrared", "gruneisen_parameter": 1.2, "slope_cm-1_per_GPa": 1.2, "kinetic_energy_and_motion": "O 54%, Ho 28%, Sc 17%; stretches Ho–O"}, {"frequency_cm-1": 192, "symmetry": "B2u", "allowed_in": "infrared", "gruneisen_parameter": 0.58, "slope_cm-1_per_GPa": 0.6, "kinetic_energy_and_motion": "Sc 80%"}, {"frequency_cm-1": 199, "symmetry": "B3u", "allowed_in": "infrared", "gruneisen_parameter": 2.01, "slope_cm-1_per_GPa": 2.2, "kinetic_energy_and_motion": "O 43%, Ho 31%, Sc 26%; stretches Ho–O"}, {"frequency_cm-1": 220, "symmetry": "Au", "allowed_in": "neither Raman nor infrared", "gruneisen_parameter": 1.16, "slope_cm-1_per_GPa": 1.4, "kinetic_energy_and_motion": "Sc 80%, O 19%"}, {"frequency_cm-1": 221, "symmetry": "B1g", "allowed_in": "Raman", "gruneisen_parameter": 1.24, "slope_cm-1_per_GPa": 1.5, "kinetic_energy_and_motion": "O 82%, Ho 18%; stretches Ho–O"}, {"frequency_cm-1": 242, "symmetry": "B3u", "allowed_in": "infrared", "gruneisen_parameter": 1.44, "slope_cm-1_per_GPa": 1.9, "kinetic_energy_and_motion": "Sc 60%, O 34%"}, {"frequency_cm-1": 250, "symmetry": "Au", "allowed_in": "neither Raman nor infrared", "gruneisen_parameter": 0.49, "slope_cm-1_per_GPa": 0.7, "kinetic_energy_and_motion": "Sc 71%, O 28%"}, {"frequency_cm-1": 255, "symmetry": "Ag", "allowed_in": "Raman", "gruneisen_parameter": 1.41, "slope_cm-1_per_GPa": 2.0, "kinetic_energy_and_motion": "O 81%, Ho 19%; stretches Ho–O"}, {"frequency_cm-1": 281, "symmetry": "B2u", "allowed_in": "infrared", "gruneisen_parameter": 2.2, "slope_cm-1_per_GPa": 3.5, "kinetic_energy_and_motion": "Sc 79%, O 19%"}, {"frequency_cm-1": 290, "symmetry": "B3u", "allowed_in": "infrared", "gruneisen_parameter": 0.85, "slope_cm-1_per_GPa": 1.4, "kinetic_energy_and_motion": "O 85%"}, {"frequency_cm-1": 293, "symmetry": "B1u", "allowed_in": "infrared", "gruneisen_parameter": 0.86, "slope_cm-1_per_GPa": 1.4, "kinetic_energy_and_motion": "Sc 66%, O 31%"}, {"frequency_cm-1": 295, "symmetry": "B3g", "allowed_in": "Raman", "gruneisen_parameter": 0.72, "slope_cm-1_per_GPa": 1.2, "kinetic_energy_and_motion": "O 88%; stretches Ho–O"}, {"frequency_cm-1": 300, "symmetry": "B1u", "allowed_in": "infrared", "gruneisen_parameter": 1.86, "slope_cm-1_per_GPa": 3.1, "kinetic_energy_and_motion": "Sc 69%, O 25%"}, {"frequency_cm-1": 320, "symmetry": "B2g", "allowed_in": "Raman", "gruneisen_parameter": 0.88, "slope_cm-1_per_GPa": 1.6, "kinetic_energy_and_motion": "O 97%; stretches Ho–O"}, {"frequency_cm-1": 328, "symmetry": "Ag", "allowed_in": "Raman", "gruneisen_parameter": 1.33, "slope_cm-1_per_GPa": 2.5, "kinetic_energy_and_motion": "O 99%; stretches Ho–O"}, {"frequency_cm-1": 339, "symmetry": "Au", "allowed_in": "neither Raman nor infrared", "gruneisen_parameter": 1.4, "slope_cm-1_per_GPa": 2.7, "kinetic_energy_and_motion": "Sc 54%, O 46%"}, {"frequency_cm-1": 346, "symmetry": "B1u", "allowed_in": "infrared", "gruneisen_parameter": 0.44, "slope_cm-1_per_GPa": 0.8, "kinetic_energy_and_motion": "O 72%, Sc 24%"}, {"frequency_cm-1": 346, "symmetry": "B3u", "allowed_in": "infrared", "gruneisen_parameter": 1.94, "slope_cm-1_per_GPa": 3.8, "kinetic_energy_and_motion": "Sc 61%, O 39%"}, {"frequency_cm-1": 350, "symmetry": "B2u", "allowed_in": "infrared", "gruneisen_parameter": 1.3, "slope_cm-1_per_GPa": 2.5, "kinetic_energy_and_motion": "O 56%, Sc 37%; stretches Ho–O"}, {"frequency_cm-1": 359, "symmetry": "B2g", "allowed_in": "Raman", "gruneisen_parameter": 1.05, "slope_cm-1_per_GPa": 2.1, "kinetic_energy_and_motion": "O 99%"}, {"frequency_cm-1": 376, "symmetry": "B3u", "allowed_in": "infrared", "gruneisen_parameter": 1.3, "slope_cm-1_per_GPa": 2.7, "kinetic_energy_and_motion": "Sc 50%, O 39%; stretches Ho–O"}, {"frequency_cm-1": 384, "symmetry": "B1u", "allowed_in": "infrared", "gruneisen_parameter": 1.84, "slope_cm-1_per_GPa": 4.0, "kinetic_energy_and_motion": "Sc 48%, O 45%; stretches Sc–O"}, {"frequency_cm-1": 385, "symmetry": "B1g", "allowed_in": "Raman", "gruneisen_parameter": 2.01, "slope_cm-1_per_GPa": 4.3, "kinetic_energy_and_motion": "O 97%; stretches Ho–O and Sc–O"}, {"frequency_cm-1": 393, "symmetry": "B2u", "allowed_in": "infrared", "gruneisen_parameter": 1.66, "slope_cm-1_per_GPa": 3.7, "kinetic_energy_and_motion": "Sc 66%, O 34%; stretches Sc–O"}, {"frequency_cm-1": 395, "symmetry": "Au", "allowed_in": "neither Raman nor infrared", "gruneisen_parameter": 1.63, "slope_cm-1_per_GPa": 3.6, "kinetic_energy_and_motion": "Sc 54%, O 45%; stretches Sc–O"}, {"frequency_cm-1": 432, "symmetry": "Au", "allowed_in": "neither Raman nor infrared", "gruneisen_parameter": 3.23, "slope_cm-1_per_GPa": 7.8, "kinetic_energy_and_motion": "O 91%; stretches Sc–O"}, {"frequency_cm-1": 446, "symmetry": "B3u", "allowed_in": "infrared", "gruneisen_parameter": 1.57, "slope_cm-1_per_GPa": 3.9, "kinetic_energy_and_motion": "O 67%, Sc 31%; stretches Sc–O"}, {"frequency_cm-1": 446, "symmetry": "B1u", "allowed_in": "infrared", "gruneisen_parameter": 1.15, "slope_cm-1_per_GPa": 2.9, "kinetic_energy_and_motion": "O 55%, Sc 43%; stretches Sc–O"}, {"frequency_cm-1": 448, "symmetry": "Ag", "allowed_in": "Raman", "gruneisen_parameter": 1.51, "slope_cm-1_per_GPa": 3.8, "kinetic_energy_and_motion": "O 99%; stretches Ho–O"}, {"frequency_cm-1": 454, "symmetry": "B3g", "allowed_in": "Raman", "gruneisen_parameter": 1.9, "slope_cm-1_per_GPa": 4.8, "kinetic_energy_and_motion": "O 100%; stretches Ho–O and Sc–O"}, {"frequency_cm-1": 470, "symmetry": "Ag", "allowed_in": "Raman", "gruneisen_parameter": 1.16, "slope_cm-1_per_GPa": 3.0, "kinetic_energy_and_motion": "O 100%"}, {"frequency_cm-1": 470, "symmetry": "B2u", "allowed_in": "infrared", "gruneisen_parameter": 2.23, "slope_cm-1_per_GPa": 5.9, "kinetic_energy_and_motion": "O 99%; stretches Sc–O"}, {"frequency_cm-1": 472, "symmetry": "B3g", "allowed_in": "Raman", "gruneisen_parameter": 1.97, "slope_cm-1_per_GPa": 5.2, "kinetic_energy_and_motion": "O 100%; stretches Sc–O"}, {"frequency_cm-1": 479, "symmetry": "B2u", "allowed_in": "infrared", "gruneisen_parameter": 2.06, "slope_cm-1_per_GPa": 5.5, "kinetic_energy_and_motion": "O 90%; stretches Sc–O"}, {"frequency_cm-1": 480, "symmetry": "B2g", "allowed_in": "Raman", "gruneisen_parameter": 1.23, "slope_cm-1_per_GPa": 3.3, "kinetic_energy_and_motion": "O 99%; stretches Ho–O"}, {"frequency_cm-1": 498, "symmetry": "B1g", "allowed_in": "Raman", "gruneisen_parameter": 1.73, "slope_cm-1_per_GPa": 4.8, "kinetic_energy_and_motion": "O 100%; stretches Sc–O"}, {"frequency_cm-1": 507, "symmetry": "B3u", "allowed_in": "infrared", "gruneisen_parameter": 1.57, "slope_cm-1_per_GPa": 4.5, "kinetic_energy_and_motion": "O 96%; stretches Sc–O"}, {"frequency_cm-1": 512, "symmetry": "B1u", "allowed_in": "infrared", "gruneisen_parameter": 1.27, "slope_cm-1_per_GPa": 3.6, "kinetic_energy_and_motion": "O 98%; stretches Ho–O and Sc–O"}, {"frequency_cm-1": 516, "symmetry": "Au", "allowed_in": "neither Raman nor infrared", "gruneisen_parameter": 1.53, "slope_cm-1_per_GPa": 4.4, "kinetic_energy_and_motion": "O 95%; stretches Sc–O"}, {"frequency_cm-1": 518, "symmetry": "Ag", "allowed_in": "Raman", "gruneisen_parameter": 1.48, "slope_cm-1_per_GPa": 4.3, "kinetic_energy_and_motion": "O 100%; stretches Sc–O"}, {"frequency_cm-1": 553, "symmetry": "B2g", "allowed_in": "Raman", "gruneisen_parameter": 0.98, "slope_cm-1_per_GPa": 3.0, "kinetic_energy_and_motion": "O 100%; stretches Ho–O"}, {"frequency_cm-1": 553, "symmetry": "B1u", "allowed_in": "infrared", "gruneisen_parameter": 1.18, "slope_cm-1_per_GPa": 3.7, "kinetic_energy_and_motion": "O 96%; stretches Ho–O and Sc–O"}, {"frequency_cm-1": 570, "symmetry": "B3u", "allowed_in": "infrared", "gruneisen_parameter": 0.86, "slope_cm-1_per_GPa": 2.8, "kinetic_energy_and_motion": "O 72%, Sc 28%; stretches Ho–O and Sc–O"}, {"frequency_cm-1": 606, "symmetry": "B1g", "allowed_in": "Raman", "gruneisen_parameter": 1.74, "slope_cm-1_per_GPa": 5.9, "kinetic_energy_and_motion": "O 97%; stretches Sc–O"}, {"frequency_cm-1": 670, "symmetry": "B2g", "allowed_in": "Raman", "gruneisen_parameter": 1.05, "slope_cm-1_per_GPa": 3.9, "kinetic_energy_and_motion": "O 100%; stretches Sc–O"}, {"frequency_cm-1": 671, "symmetry": "B3g", "allowed_in": "Raman", "gruneisen_parameter": 1.27, "slope_cm-1_per_GPa": 4.8, "kinetic_energy_and_motion": "O 100%; stretches Sc–O"}], "bulk_modulus_GPa": 179, "percent_change_of_axes_for_1_percent_of_volume": {"a": 0.2, "b": 0.5, "c": 0.3}}, "ground_state": {"method": "r²SCAN", "program": "our DFT code", "energy_above_hull_meV_per_atom": 21, "magnetic_order_without_4f_moments": "none"}, "notes_on_the_results": {"notes": ["A separate calculation of its harmonic spectrum, by frozen waves, found no imaginary mode at its own wavevectors.", "The remaining notes are on the crystal's structure and ground state.", "Only estimates put some other structures of this formula higher, so one may still be lower. They rest on stored DFT results in VASP's r²SCAN, shifted by a fit to the scale of our DFT code's r²SCAN. Only the shift depends on structures that a learned potential relaxed."]}, "run_times": {"this_property": ["Our DFT code, r²SCAN relaxation in a fixed cell, 8 runs (20 atoms, 180 k-points): from 11 s (2 steps) to 23 s (5 steps) on 16 vCPUs (AMD EPYC), summing to 2.3 min.", "Our DFT code, r²SCAN DFPT Γ-point phonons with their ground state, 3 runs (20 atoms, 36 k-points): 4.4 to 5.2 min each on 16 vCPUs (Intel Xeon), summing to 14 min.", "Together these used 4.4 vCPU-hours."]}}